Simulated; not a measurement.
{"formula": "Ba2ZnBiP", "space_group": "P2_1/m", "property": "Bader charges", "method": {"name": "r²SCAN+rVV10, with Bader's analysis of the density", "program": "our DFT code", "known_error": "In our tests on over 100 crystals, our DFT code's and VASP's mean charges of an element differed by 0.01 e in the median, and by about 0.3 e at most, in perchlorates, where our DFT code's match a calculation with all the electrons."}, "notes": ["A Bader charge is not an oxidation state: in a salt it's usually smaller, and in an alloy it also counts how the atoms share the space.", "Our own script averages the atoms' charges, and gives any maximum of the density on a bond between two like atoms of a non-metal or metalloid to those atoms.", "The values leave out spin–orbit coupling.", "The remaining notes are on the crystal's structure and ground state.", "Without spin–orbit coupling, the gap in r²SCAN+rVV10 of a compound of Pb, Bi or Po can be far wider than the real one, as it is in PbTe and Bi₂Te₃.", "With spin–orbit coupling a gap in r²SCAN+rVV10 is usually too narrow, so it needn't be nearer the real one than the gap without."], "structure": {"cell": {"a": 7.794, "b": 4.65, "c": 9.96, "beta": 106.88}, "sites": [["Ba", "2e", 0.1984, 0.25, 0.3939], ["Ba", "2e", 0.2322, 0.25, 0.9691], ["Zn", "2e", 0.5236, 0.25, 0.7413], ["Bi", "2e", 0.6783, 0.25, 0.3029], ["P", "2e", 0.8261, 0.25, 0.8261]], "relaxed_in": "r²SCAN+rVV10", "starting_structure": "a calculated one from the Alexandria database"}, "values": {"mean_charges_e": {"Ba": 1.33, "Zn": 0.13, "Bi": -1.23, "P": -1.55}, "mean_basin_volumes_Å3": {"Ba": 30.6, "Zn": 21.6, "Bi": 53.6, "P": 36.3}}, "ground_state": {"method": "r²SCAN+rVV10", "program": "our DFT code", "energy_above_hull_meV_per_atom": 5, "magnetic_order": "none"}, "run_times": {"this_property": ["Our DFT code, r²SCAN+rVV10 single point with Bader charges (10 atoms, 120 k-points): 13 s on 16 vCPUs (AMD EPYC)."]}}